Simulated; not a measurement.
{"fragment": "Al(CH3)3Cl", "formula": "AlC3H9Cl", "face": "Ru(0001)", "about": "Part of a network of reactions for the thermal atomic layer deposition of Ru on itself. The slab was cut from the crystal at rev-vdW-DF2's lattice (a = 2.711, c = 4.276 Å), and is 6.4 Å thick, with its lowest 50% of atoms held. In rev-vdW-DF2's tests of this slab with Cl, CO and an adatom, a finer k-mesh than the energies' moved an energy of adsorption by up to 0.01 eV (0.5%), a wider cell (where the site was the same) by 0.01 eV (0.6%), and more held layers by 0.07 eV (3.3%), where the percentages are of those energies' mean size.", "method": "Plane-wave PAW DFT. rev-vdW-DF2 made the structures and vibrations, from starts that learned potentials proposed, and r²SCAN+rVV10, optB88-vdW and RPBE are single points on those structures. optB88-vdW is close kin to rev-vdW-DF2, so their agreement shows little, and RPBE has no dispersion, so it binds large fragments too weakly. A star marks what is adsorbed. Each fragment is alone in its cell on a clean face, where a film that grows is crowded and rough. Energies are electronic, with no zero-point energy unless they say so. The slab is Ru64, with its lowest 32 atoms held, in a cell of 1.02 nm² by 25 Å, with a dipole correction. Its k-mesh is 2×2 shifted for structures and 3×3 shifted for energies, which are extrapolated from a Gaussian smearing of 0.2 eV. Each energy had a search for lower electronic states. rev-vdW-DF2's also tested for a magnet, and the other methods have spin only where it found one. Free molecules and solids were relaxed in rev-vdW-DF2 too, in cells and meshes of their own, and each method has one cutoff for them and the slab. Atoms count as bonded within 1.22 times the sum of their covalent radii plus 0.1 Å, and hollows of different stacking aren't told apart. Wavenumbers are with the slab held still, so by the reduced mass the stretch of a bond to one of its atoms is too low, by up to about half where that atom is much the lighter.", "search": "The learned potential PET-MAD relaxed 112 starts, which were made by docking it at random sites. It then tried 96 changes to the lowest. Another learned potential relaxed 144 more starts. DFT relaxed 6 of the proposed structures.", "known_errors": ["Against 9 binding energies of H, O and small molecules on Ru, Rh and Ir, derived from measurements, the mean absolute error was 0.33 eV (29% of the mean size) in rev-vdW-DF2, 0.49 (43%) in r²SCAN+rVV10, 0.33 (29%) in optB88-vdW and 0.29 (25%) in RPBE. In rev-vdW-DF2, all of them were too strong. RPBE's error is mostly that of NH₃ and two alkanes, which it binds too weakly or not at all. In rev-vdW-DF2, 7 differences between them of over 0.2 eV (0.61 on average) were 25% off, and 100% had the right sign. So rev-vdW-DF2 missed our pass mark (0.2 eV and 25%, with differences under 50% off and 85% right in sign). Trends between faces are barely tested. No measured case had a halogen, a precursor or a large ligand, or was on Mo or a compound.", "In all 26 whole reactions that were checked against tabulated enthalpies (of metal halides, carbonyls and RuO₄), all four methods put the way from the gaseous precursor to the film too far uphill, by a mean 1.6 to 1.9 eV a molecule (47% to 57% of the mean size). Their spread doesn't show this error, and how it's shared among the steps is unknown.", "A random 75 early fragments were searched again, about three times as hard and from another seed. In rev-vdW-DF2 that found a state over 0.1 eV lower (3% of a mean formation energy) in 6 of them, by at most 0.8 eV. The larger ones among them had had about 50 to 65 starts on PET-MAD, where later ones have 112."], "first_starts_that_became_something_else_on_PET-MAD": {"Al(CH3)3* + Cl*": 54, "Al(CH3)Cl* + 2 CH3*": 25, "Al(CH3)2Cl* + CH3*": 9, "Al(CH3)2* + CH3* + Cl*": 3}, "formation_energy_eV": {"reaction": "Al(solid) + 3 CH4(g) + HCl(g) → Al(CH3)3Cl* + 2 H2(g)", "rev-vdW-DF2": -1.87, "r²SCAN+rVV10": -2.28, "optB88-vdW": -1.9, "RPBE": 0.23, "range": "2.51 eV, 160% of their mean size (0.41 eV without RPBE)", "signs": "differ, but only by RPBE's"}, "in_rev-vdW-DF2": {"bonded": "Al to 3 Ru; C to 2 Ru (×2); H to 1 Ru (×2); Cl to 1 Ru", "bonds_to_the_slab_Å": {"Al1–Ru(s)": [2.52, 2.52, 2.98], "C2–Ru(s)": [2.2, 2.35], "H3–Ru(s)": [1.87], "C10–Ru(s)": [2.2, 2.35], "H13–Ru(s)": [1.87], "Cl14–Ru(s)": [2.5]}, "own_bonds_Å": {"C2–H3": 1.18, "Al1–C6": 1.96, "C10–H13": 1.18, "Al1–Cl14": 2.3}, "bader_charge_e": 0.03, "bader_charges_e": {"Al1": 2.06, "C2": -0.36, "C6": -0.7, "C10": -0.36, "Cl14": -0.69}, "work_function_eV": {"clean": 5.3, "with_it": 4.7}, "d_band_centre_of_the_bonded_atoms_when_clean_eV": -1.46, "largest_move_of_a_slab_atom_Å": 0.13, "wavenumbers_cm-1": "56 70 102 112 113 123 146 180 184 242 247 252 312 334 337 405 409 628 644 653 654 663 818 819 1177 1229 1231 1322 1323 1401 1403 1491 1492 2167 2173 2885 2886 2930 2956 2957 3006 3012", "poses_and_their_eV_above_it_on_the_structures_mesh": [["Al to 3 Ru; C to 2 Ru (×2); H to 1 Ru (×2); Cl to 1 Ru", 0.0], ["C to 3 Ru; Cl to 1 Ru", 1.31], ["C to 3 Ru; Cl to 1 Ru", 1.39], ["Cl to 3 Ru", 1.48], ["H to 1 Ru (×2); Cl to 1 Ru", 1.55]], "structure_Å": "Al1 0.00 0.00 2.13; C2 -2.67 -0.28 1.91; H3 -3.85 -0.25 1.87; H4 -2.51 0.60 2.57; H5 -2.53 -1.20 2.51; C6 0.00 -0.89 3.88; H7 -0.01 -1.99 3.76; H8 0.90 -0.63 4.46; H9 -0.88 -0.60 4.47; C10 2.67 -0.28 1.91; H11 2.53 -1.20 2.50; H12 2.51 0.59 2.57; H13 3.85 -0.25 1.87; Cl14 0.00 2.26 2.54; Ru(s) -1.44 -0.27 0.09; Ru(s) 0.00 2.14 0.05; Ru(s) 1.45 -0.27 0.08; Ru(s) -4.04 -0.22 0.01; Ru(s) 4.05 -0.22 0.01"}, "doubts": ["Some of these results are doubtful; see the notes after them."], "notes_on_the_results": {"doubts": ["It is 1.31 eV higher in rev-vdW-DF2 in the lowest pose found with no bond past the usual limit.", "In DFT 1 of its 6 starts didn't stay whole, and the lowest of those became Al(CH3)2Cl* + CH3*, so this minimum may be a high and short-lived one, whose energy is no guide to how strongly the face binds it."]}, "run_times": ["a search for a fragment's poses with the learned potential PET-MAD (78 atoms): 712 s on 16 vCPUs (Intel Xeon).", "relaxations with a learned potential, and not DFT (78 atoms): 29 s on one shared H100.", "rev-vdW-DF2 relaxation of a slab, 7 runs (64 to 78 atoms): 29 to 527 s each on 16 vCPUs (AMD EPYC, Intel Xeon).", "rev-vdW-DF2 single point on a slab, with a search for lower electronic states, 3 runs (64 to 78 atoms): 18 to 766 s each on 16 vCPUs (AMD EPYC, Intel Xeon).", "r²SCAN+rVV10 single point on a slab, with a search for lower electronic states, 2 runs (64 to 78 atoms): 115 to 198 s each on 16 vCPUs (AMD EPYC).", "optB88-vdW single point on a slab, with a search for lower electronic states, 2 runs (64 to 78 atoms): 35 to 110 s each on 16 vCPUs (AMD EPYC, Intel Xeon).", "RPBE single point on a slab, with a search for lower electronic states, 2 runs (64 to 78 atoms): 31 to 88 s each on 16 vCPUs (AMD EPYC, Intel Xeon).", "rev-vdW-DF2 force constants of an adsorbate by finite differences in the DFT code, 3 runs (78 atoms): 519 to 1,313 s each on 16 vCPUs (AMD EPYC, Intel Xeon)."]}